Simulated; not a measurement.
{"formula": "NbVO4", "space_group": "P2_1/c", "property": "phonon spectrum", "method": {"name": "harmonic phonons by finite displacements in r²SCAN+U", "program": "The DFT code for the forces and phonopy 4.13 for the dynamical matrices, with our own scripts for the force constants, their interpolation and the sums", "known_error": "In our tests of r²SCAN on magnetic insulators, mostly with a U, the highest optical frequency at Γ, without any longitudinal shift, was typically 1% from the measured one and at worst 35% (17 crystals), and the entropy, which lacks the spins' part, up to 22% too low (4). Those tests had phonopy's usual interpolation, and not this one, which hasn't been tested against measurement. It's least sure for the softest sound waves, which it can make too stiff or too soft, and so for the displacements, above all in layers, chains or molecules."}, "notes": ["The force constants are from frozen waves at 8 distinct wavevectors, on a superlattice that is at least 9 Å across.", "Its magnetic state has less symmetry than its space group, as has any distortion that comes with it, which can split modes, and where it makes two kinds of one named point, the softer is listed.", "The LO–TO splitting is from Born charges and ε∞ found by perturbation theory with PBEsol+U, on the crystal as relaxed in PBEsol+U, with a U of 2.4 eV on V, so the longitudinal modes and the highest frequency are less sure than the rest.", "On a superlattice under 10 Å across the displacements may be off by 5% or more, since it has few of the long waves on which they rest.", "The sums over the modes are given whether or not the crystal survives to each temperature, and leave out anharmonicity, thermal expansion and the spins' part.", "An instability between the calculated wavevectors could be missed, as could a weak one to a uniform strain.", "The Debye temperature is that of a Debye spectrum with the same mean frequency, and can lie far from the usual one, which rests on the sound waves.", "Wavevectors q are in the reciprocal axes of the conventional cell.", "The remaining notes are on the crystal's structure and ground state.", "In our tests on oxides, the gap in r²SCAN with a U missed measured ones by 0.5 eV on average, and was about as often too wide as too narrow.", "r²SCAN+U can choose the wrong magnetic order, or give one to a crystal that really has none.", "With a U, an order of the d orbitals can distort a crystal far more than it really does."], "caution": "Some of these results are doubtful; see the notes after them.", "structure": {"cell": {"a": 4.9, "b": 4.533, "c": 11.703, "beta": 90.09}, "sites": [["Nb", "4e", 0.2459, 0.0044, 0.3275], ["V", "4e", 0.2524, 0.0005, 0.0654], ["O", "4e", 0.0723, 0.7428, 0.691], ["O", "4e", 0.0869, 0.735, 0.4375], ["O", "4e", 0.4183, 0.2476, 0.4377], ["O", "4e", 0.4249, 0.2166, 0.192]], "relaxed_in": "r²SCAN+U (U = 1 eV on V)", "starting_structure": "a calculated one from the Materials Project"}, "values": {"has_imaginary_modes": false, "highest_frequency_cm-1": 811, "optical_frequencies_at_gamma_cm-1": [93, 102, 117, 128, 153, 166, 172, 178, 185, 187, 189, 205, 231, 243, 258, 260, 260, 270, 274, 278, 288, 294, 297, 298, 308, 313, 326, 335, 338, 340, 351, 360, 366, 369, 370, 380, 386, 387, 391, 409, 416, 417, 420, 424, 432, 434, 438, 441, 447, 449, 458, 467, 480, 483, 495, 508, 528, 533, 535, 540, 555, 565, 591, 596, 704, 764, 768, 793, 811], "frequencies_at_zone_boundary_cm-1": {"q = (0, 0, 1/2)": [54, 54, 67, 67, 112, 112, 129, 129, 166, 166, 175, 175, 192, 192, 223, 223, 247, 247, 252, 252, 276, 276, 293, 293, 305, 305, 309, 309, 313, 313, 338, 338, 350, 350, 368, 368, 373, 373, 385, 385, 406, 406, 414, 414, 424, 424, 431, 431, 438, 438, 442, 442, 461, 461, 479, 479, 492, 492, 523, 523, 546, 546, 554, 554, 594, 594, 705, 705, 766, 766, 810, 810], "q = (1/2, 1/2, 1/2)": [86, 86, 91, 91, 146, 146, 149, 149, 173, 173, 180, 180, 208, 208, 218, 218, 252, 252, 261, 261, 285, 285, 292, 292, 307, 307, 312, 312, 313, 313, 328, 328, 343, 343, 355, 355, 356, 356, 382, 382, 389, 389, 394, 394, 403, 403, 405, 405, 430, 430, 445, 445, 467, 467, 472, 472, 480, 480, 481, 481, 536, 536, 563, 563, 663, 663, 674, 674, 779, 779, 782, 782], "q = (1/2, 1/2, 0)": [86, 86, 96, 97, 130, 131, 147, 147, 171, 172, 184, 184, 212, 212, 223, 223, 251, 251, 267, 267, 282, 283, 288, 288, 304, 304, 309, 310, 318, 318, 336, 337, 339, 339, 351, 352, 361, 362, 377, 378, 386, 387, 390, 390, 401, 402, 411, 412, 432, 433, 445, 445, 464, 464, 473, 473, 479, 479, 481, 482, 537, 537, 564, 565, 663, 663, 673, 673, 778, 778, 783, 783], "q = (1/2, 0, 0)": [90, 100, 116, 121, 146, 148, 159, 161, 165, 167, 190, 201, 214, 223, 225, 229, 251, 253, 257, 262, 267, 268, 283, 289, 294, 300, 309, 315, 320, 322, 330, 333, 349, 350, 358, 363, 370, 373, 373, 377, 380, 394, 398, 410, 410, 413, 428, 430, 439, 449, 449, 461, 465, 472, 478, 480, 481, 500, 515, 518, 523, 532, 542, 546, 663, 678, 679, 680, 766, 770, 788, 799], "q = (1/2, 0, 1/2)": [100, 100, 119, 119, 156, 156, 161, 161, 167, 167, 180, 180, 215, 215, 233, 233, 254, 254, 260, 260, 267, 267, 273, 273, 299, 299, 315, 315, 323, 323, 342, 342, 347, 347, 361, 361, 364, 364, 379, 379, 386, 386, 404, 404, 412, 412, 432, 432, 440, 440, 457, 457, 470, 470, 475, 475, 492, 492, 512, 512, 530, 530, 546, 546, 668, 668, 681, 681, 768, 768, 794, 794], "q = (0, 1/2, 0)": [101, 101, 121, 121, 136, 136, 145, 146, 177, 177, 195, 195, 217, 217, 234, 235, 245, 246, 259, 259, 281, 281, 287, 287, 298, 298, 306, 306, 321, 322, 327, 327, 334, 334, 356, 356, 371, 372, 376, 376, 383, 384, 415, 416, 418, 419, 431, 432, 434, 434, 443, 443, 467, 467, 483, 483, 497, 498, 507, 507, 524, 524, 552, 552, 584, 584, 737, 738, 778, 779, 798, 799], "q = (0, 1/2, 1/2)": [102, 102, 123, 123, 136, 136, 162, 162, 166, 166, 192, 192, 209, 209, 242, 242, 247, 247, 262, 262, 268, 268, 293, 293, 305, 305, 307, 307, 315, 315, 322, 322, 341, 341, 344, 344, 371, 371, 383, 383, 391, 391, 415, 415, 415, 415, 430, 430, 430, 430, 447, 447, 478, 478, 480, 480, 491, 491, 504, 504, 530, 530, 551, 551, 583, 583, 741, 741, 772, 772, 801, 801]}, "dispersion_cm-1": {"(ζ, 0, 0)": {"ζ = 0": [0, 0, 0, 93, 117, 118, 128, 153, 166, 172, 178, 186, 189, 205, 231, 232, 243, 260, 260, 266, 274, 278, 288, 294, 297, 297, 298, 313, 326, 326, 337, 338, 340, 356, 360, 366, 369, 370, 380, 387, 391, 399, 409, 416, 420, 424, 432, 434, 437, 441, 447, 449, 458, 467, 480, 483, 495, 505, 528, 529, 533, 535, 555, 565, 591, 596, 693, 704, 764, 768, 794, 811], "ζ = 1/4*": [70, 87, 100, 115, 119, 130, 149, 159, 172, 175, 178, 183, 199, 207, 221, 240, 245, 250, 255, 262, 269, 281, 287, 294, 304, 305, 316, 318, 326, 329, 336, 340, 342, 351, 352, 361, 366, 372, 381, 381, 391, 400, 409, 409, 413, 417, 430, 431, 433, 439, 450, 453, 470, 475, 476, 483, 490, 494, 512, 516, 529, 540, 545, 548, 630, 633, 695, 698, 762, 763, 792, 806], "ζ = 1/2": [90, 100, 116, 121, 146, 148, 159, 161, 165, 167, 190, 201, 214, 223, 225, 229, 251, 253, 257, 262, 267, 268, 283, 289, 294, 300, 309, 315, 320, 322, 330, 333, 349, 350, 358, 363, 370, 373, 373, 377, 380, 394, 398, 410, 410, 413, 428, 430, 439, 449, 449, 461, 465, 472, 478, 480, 481, 500, 515, 518, 523, 532, 542, 546, 663, 678, 679, 680, 766, 770, 788, 799]}, "(0, ζ, 0)": {"ζ = 0": [0, 0, 0, 93, 102, 124, 128, 153, 166, 178, 185, 187, 189, 203, 231, 243, 253, 258, 260, 263, 270, 276, 278, 288, 297, 298, 308, 313, 318, 326, 335, 338, 351, 360, 365, 366, 369, 370, 386, 387, 387, 391, 409, 416, 417, 420, 430, 432, 434, 439, 447, 449, 458, 467, 472, 480, 495, 502, 508, 528, 535, 540, 555, 565, 591, 596, 704, 743, 764, 777, 793, 811], "ζ = 1/4*": [77, 92, 104, 119, 124, 125, 137, 145, 163, 164, 181, 193, 224, 230, 232, 236, 238, 256, 263, 264, 269, 281, 285, 290, 295, 302, 311, 314, 320, 321, 325, 336, 348, 354, 360, 362, 371, 374, 376, 382, 386, 396, 398, 402, 419, 427, 429, 431, 438, 440, 446, 452, 468, 470, 473, 483, 487, 488, 510, 520, 523, 535, 550, 553, 585, 594, 723, 750, 759, 781, 791, 809], "ζ = 1/2": [101, 101, 121, 121, 136, 136, 145, 146, 177, 177, 195, 195, 217, 217, 234, 235, 245, 246, 259, 259, 281, 281, 287, 287, 298, 298, 306, 306, 321, 322, 327, 327, 334, 334, 356, 356, 371, 372, 376, 376, 383, 384, 415, 416, 418, 419, 431, 432, 434, 434, 443, 443, 467, 467, 483, 483, 497, 498, 507, 507, 524, 524, 552, 552, 584, 584, 737, 738, 778, 779, 798, 799]}, "(0, 0, ζ)": {"ζ = 0": [0, 0, 0, 93, 102, 117, 128, 153, 166, 172, 178, 186, 188, 189, 205, 231, 243, 260, 260, 267, 274, 278, 286, 288, 294, 297, 298, 313, 313, 326, 338, 340, 343, 357, 360, 369, 370, 379, 380, 387, 391, 409, 415, 416, 420, 424, 430, 432, 434, 441, 441, 447, 458, 467, 480, 483, 485, 495, 528, 531, 533, 535, 555, 562, 591, 596, 694, 704, 764, 768, 806, 811], "ζ = 1/4*": [31, 31, 58, 83, 88, 122, 132, 157, 159, 169, 173, 178, 180, 205, 208, 229, 245, 249, 255, 270, 270, 281, 288, 289, 294, 300, 306, 311, 314, 321, 337, 342, 344, 355, 362, 370, 371, 377, 382, 387, 396, 410, 413, 416, 421, 424, 430, 433, 436, 439, 441, 446, 459, 465, 478, 482, 488, 494, 524, 526, 540, 541, 554, 560, 592, 596, 699, 705, 765, 768, 808, 811], "ζ = 1/2": [54, 54, 67, 67, 112, 112, 129, 129, 166, 166, 175, 175, 192, 192, 223, 223, 247, 247, 252, 252, 276, 276, 293, 293, 305, 305, 309, 309, 313, 313, 338, 338, 350, 350, 368, 368, 373, 373, 385, 385, 406, 406, 414, 414, 424, 424, 431, 431, 438, 438, 442, 442, 461, 461, 479, 479, 492, 492, 523, 523, 546, 546, 554, 554, 594, 594, 705, 705, 766, 766, 810, 810]}}, "density_of_states": {"bin_width_cm-1": 50, "percent_of_modes": [0, 2, 7, 7, 7, 10, 12, 12, 13, 11, 5, 3, 1, 2, 2, 5, 1]}, "mean_frequency_cm-1": 375, "mean_frequency_by_element_cm-1": {"Nb": 228, "V": 289, "O": 434}, "debye_temperature_of_the_mean_frequency_K": 720, "widest_gap_cm-1": 9, "branch_groups": [{"branches": 64, "range_cm-1": [0, 569], "kinetic_energy_percent": {"O": 63, "V": 19, "Nb": 18}}, {"branches": 4, "range_cm-1": [576, 750], "kinetic_energy_percent": {"O": 93}}, {"branches": 4, "range_cm-1": [759, 811], "kinetic_energy_percent": {"O": 95}}], "zero_point_energy_meV_per_atom": 69.8, "vibrational_free_energy_meV_per_atom": {"50 K": 70, "100 K": 69, "200 K": 62, "298 K": 49, "600 K": -29, "1000 K": -187}, "vibrational_entropy_J_per_K_mol_atoms": {"50 K": 0.6, "100 K": 3.0, "200 K": 10.0, "298 K": 16.7, "600 K": 31.6, "1000 K": 43.7}, "isochoric_heat_capacity_J_per_K_mol_atoms": {"50 K": 1.6, "100 K": 6.1, "200 K": 14.5, "298 K": 18.8, "600 K": 23.1, "1000 K": 24.2}, "isochoric_specific_heat_at_298_K_J_per_g_K": 0.543, "mean_on_site_force_constant_N_per_m": {"Nb": 383, "V": 296, "O": 202}, "rms_displacement_along_one_axis_at_298_K_Å": {"Nb": 0.06, "V": 0.061, "O": 0.071}, "rms_displacement_along_one_axis_at_0_K_Å": {"Nb": 0.033, "V": 0.038, "O": 0.054}, "rms_displacement_by_axis_at_298_K_Å": {"Nb": {"a": 0.063, "b": 0.057, "c": 0.058}, "V": {"a": 0.059, "b": 0.066, "c": 0.058}, "O": {"a": 0.071, "b": 0.072, "c": 0.07}}}, "ground_state": {"method": "r²SCAN+U", "program": "dft", "energy_above_hull_meV_per_atom": 19, "magnetic_order": "antiferromagnetic"}, "notes_on_the_results": {"notes": ["For the interpolation, each force constant, apart from the dipoles' part, which is summed by Ewald's method, is shared among its pair's periodic images, with weights that fall as the seventh power of their distance, and the shares are then adjusted to meet Born and Huang's conditions of rotational invariance and zero stress. That leaves the modes at the superlattice's own wavevectors as they were calculated.", "The optical frequencies at Γ are without the shift of the longitudinal modes, which takes none above the highest.", "The zone's boundary is listed only where a wave doubles the cell. The softest mode there has 61% of its kinetic energy on Nb, 21% on V and 18% on O. Nb moves furthest.", "The forces are those of its calculated antiferromagnetic order at 0 K.", "Its d or f orbitals are ordered, and how its modes split depends on which of their states the search found.", "The dispersion's lines are in the reciprocal axes of the conventional cell, and run from Γ up to the wave that doubles the primitive cell. A point with * is interpolated, which is least sure for the lowest branches, and can make a real mode imaginary, or an imaginary one real. At ζ = 0 the longitudinal modes have their shift for that direction. On a superlattice under 10 Å across, a low mode with * can be off by half or more, as one was in our test of HfVGe.", "The remaining notes are on the crystal's structure and ground state.", "The crystal's relaxation began in space group Pbcn with 24 atoms in the primitive cell, and didn't keep that symmetry.", "The crystal lies 19 meV per atom above another structure of this formula, one from OQMD in space group C2/m.", "Against the structure on which the magnetic orders were first compared, the lowest one's relaxation shifts atoms by up to 0.06 Å."]}, "run_times": {"this_property": ["r²SCAN+U single point, 325 runs (spin-polarised): from 45 s (48 atoms, 48 k-points) to 3.7 min (96 atoms, 24 k-points) on 16 vCPUs, summing to 12 h.", "PBEsol+U single point, 3 runs (48 atoms, spin-polarised): from 12 s (18 k-points) to 42 s (96 k-points) on 16 vCPUs (AMD EPYC), summing to 69 s.", "PBEsol+U search for the lowest filling of the orbitals (48 atoms, 9 k-points, spin-polarised, light settings): 2.4 min on 16 vCPUs (AMD EPYC).", "PBEsol+U relaxation (48 atoms, 18 k-points, spin-polarised, 8 steps): 39 s on 16 vCPUs (AMD EPYC).", "PBEsol+U single point with band energies, 3 runs (48 atoms, 96 k-points, spin-polarised): from 45 s (bands at 25 k-points) to 85 s (bands at 54 k-points) on 16 vCPUs (AMD EPYC), summing to 3.0 min.", "PBEsol+U DFPT permittivity and Born charges with their ground state (48 atoms, 48 k-points, 96-point k-mesh for the field's response in a reduced basis, spin-polarised): 22 min on 32 vCPUs (AMD EPYC).", "phonopy, phonon spectrum and thermal properties from given force constants (24 atoms): 7 s on 4 vCPUs (AMD EPYC).", "phonopy, phonon spectrum and thermal properties from given force constants (24 atoms): 68 s on 1 vCPU (Intel Xeon).", "phonopy, phonon density of states from given force constants (24 atoms): 20 s on 1 vCPU (Intel Xeon).", "phonopy, phonon dispersion from given force constants (24 atoms): 1 s on 1 vCPU (Intel Xeon).", "Together these used 206 vCPU-hours."]}}